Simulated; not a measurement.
{"material": "amorphous Sc₀.₆Y₀.₄O₁.₅ on monolayer MoS₂", "family": "amorphous insulators on monolayer channels", "design": {"channel": "MoS2", "host": "Sc", "guest": "Y", "share": 0.4, "nitrogen": 0}, "what": "one periodic stack of amorphous Sc₀.₆Y₀.₄O₁.₅ and monolayer MoS₂, with two interfaces", "formula": "Mo12Sc28Y18H8O73S24", "method": "A stack is periodic, with one perfect trigonal prismatic sheet of 12 formula units between the two faces of a film of the insulator. The film was melted and quenched alone by the learned potential PET-MAD, with every mass set to 25 u, and four hydrogens on each face, which extra anions balance (two H₂O in an oxide). Restraints kept it within 21 Å, the anions apart, and each hydrogen on an anion near its face. That potential, with D3's dispersion, laid the sheet on the film and set the stack's height. Then r²SCAN+rVV10 relaxed its atoms for up to about eight steps at Γ, and r²SCAN at one other k-point lined up the sheet and the film's middle by the potentials at their atoms. The insulator's edges are medians over 6 cells of the glass alone, which PET-MAD quenched and r²SCAN relaxed. They are from PBE0 with 1/ε∞ of exact exchange, in one snapshot of PET-MAD's zero-point and 300 K vibrations. The sheet is cut from the 2H crystal, as r²SCAN+rVV10 relaxes that. Its edges are the free sheet's in HSE06, each moved as spin–orbit coupling moves r²SCAN's. The code is our DFT code, but for the crystal, the spin–orbit shifts and the glass's ε∞, which are VASP's.", "check_against_measurements": {"summary": "This method failed its check, against 20 barriers for holes by photoemission on MoS₂ and WS₂ of one or more layers. A change of insulator was 1.31 eV off (root mean square), where 0.5 was allowed and predicting no change gives 1.28. The values were 1.0 eV off, and the worst, one each of TiO₂ and ZnO, 2.5 eV. Three changes of channel on silica were 0.95 eV off, against 0.57. Six conduction edges by internal photoemission were from 0.4 eV too low to 1.4 eV too high. These figures are from before hydrogen was tethered to the anions in the melt. The channel's gap, which the barrier for electrons subtracts, is unchecked, as are the density, the permittivity and the bonds.", "properties": {}}, "caveats": ["The barriers rest on the dipoles of the film's faces, which the potential and the assumed amount of hydrogen set, and the standard errors leave that out. The potential feels no long-range field, and nothing keeps a film unpolarised. So a stack's barriers are for the film's middle, between faces whose own can differ by 2 eV. An insulator that is grown on a sheet may meet it quite differently, and its screening of the sheet's gap isn't included.", "A stack has a gap if r²SCAN gives it over 0.3 eV at its one k-point. The others are averaged in, and the mean is unsound if they are the majority.", "By our own rule, a cell is partly crystallised if its cations' strongest Bragg peak is over half a perfect crystal's. Glassy ones have 0.15 to 0.4 of it, and some lie between.", "The hybrid's gaps of these glasses can miss those of real films by about 2 eV either way. Silica's is 9.9 eV against a measured 8.9 (Afanas'ev and Stesmans, 2000).", "The quick quench leaves defects in some films, such as molecules of water, or silicon with under four anions."], "this_stack": {"electron_barrier_ev": 3.202, "hole_barrier_ev": 0.521, "r2scan_gap_at_one_k_point_ev": 1.637}, "mean_of_all_stacks": {"electron_barrier_ev": 3.191, "hole_barrier_ev": 0.532, "percent_with_a_gap": 100.0}, "partly_crystallised": false, "strongest_bragg_peak_of_the_cations": 0.371, "closest_pair_across_without_hydrogen": {"atoms": "S–O", "angstrom": 2.78}, "hydrogens_on_no_anion": 0, "oxygens_with_two_or_more_hydrogens": 0, "quench_ps": 15.0, "structure_from_learned_potential": {"lattice_angstrom": [[11.0, 0.0, 0.0], [-5.5, 9.526, 0.0], [0.0, 0.0, 24.582]], "sites_fractional": [["Mo", 0.1612, 0.664, 0.0568], ["S", 0.8287, 0.331, 0.9922], ["S", 0.8256, 0.3294, 0.1188], ["Mo", 0.3258, 0.9964, 0.0548], ["S", 0.9922, 0.6623, 0.9947], ["S", 0.9923, 0.6633, 0.1194], ["Mo", 0.1606, 0.1641, 0.0556], ["S", 0.8274, 0.8303, 0.9921], ["S", 0.8256, 0.8298, 0.1187], ["Mo", 0.3274, 0.4966, 0.0556], ["S", 0.9942, 0.1642, 0.9925], ["S", 0.9945, 0.1629, 0.1195], ["Mo", 0.4952, 0.83, 0.0557], ["S", 0.1605, 0.4982, 0.993], ["S", 0.162, 0.4972, 0.1191], ["Mo", 0.4929, 0.332, 0.054], ["S", 0.159, 0.9964, 0.9921], ["S", 0.161, 0.9981, 0.1188], ["Mo", 0.6604, 0.6627, 0.055], ["S", 0.325, 0.3305, 0.9919], ["S", 0.3278, 0.3306, 0.1184], ["Mo", 0.8279, 0.9966, 0.0553], ["S", 0.4934, 0.6632, 0.9921], ["S", 0.4948, 0.6626, 0.1185], ["Mo", 0.6606, 0.1637, 0.0544], ["S", 0.3282, 0.8295, 0.9932], ["S", 0.3295, 0.8335, 0.1193], ["Mo", 0.825, 0.495, 0.0558], ["S", 0.4922, 0.1629, 0.991], ["S", 0.4912, 0.1657, 0.1159], ["Mo", 0.9928, 0.8306, 0.0561], ["S", 0.6611, 0.497, 0.9912], ["S", 0.6588, 0.4959, 0.1181], ["Mo", 0.9938, 0.33, 0.0561], ["S", 0.6611, 0.9963, 0.9917], ["S", 0.6622, 0.9973, 0.1179], ["Sc", 0.6311, 0.0346, 0.6094], ["Sc", 0.2516, 0.9763, 0.337], ["Sc", 0.8928, 0.7832, 0.3311], ["O", 0.2798, 0.5312, 0.8232], ["O", 0.0693, 0.9549, 0.3048], ["O", 0.9426, 0.6299, 0.3225], ["O", 0.8227, 0.1652, 0.6382], ["O", 0.2281, 0.3077, 0.7522], ["O", 0.6357, 0.4765, 0.8027], ["Y", 0.2957, 0.398, 0.3912], ["O", 0.6659, 0.9255, 0.5541], ["O", 0.9353, 0.0394, 0.7117], ["O", 0.7955, 0.4554, 0.5956], ["O", 0.3588, 0.3421, 0.8543], ["O", 0.8473, 0.9087, 0.3852], ["Sc", 0.6285, 0.6779, 0.413], ["Sc", 0.5715, 0.1368, 0.3726], ["O", 0.5056, 0.2845, 0.554], ["O", 0.6319, 0.3273, 0.7], ["O", 0.6229, 0.1299, 0.2159], ["O", 0.3012, 0.9802, 0.5114], ["O", 0.4576, 0.5108, 0.5749], ["O", 0.8196, 0.7774, 0.6098], ["O", 0.5334, 0.5138, 0.3591], ["O", 0.4342, 0.8538, 0.8245], ["Y", 0.5002, 0.7167, 0.5285], ["Sc", 0.5087, 0.6331, 0.2991], ["Sc", 0.5391, 0.0667, 0.8303], ["O", 0.7023, 0.7537, 0.4921], ["O", 0.7229, 0.7701, 0.2956], ["O", 0.5351, 0.4904, 0.2482], ["O", 0.6668, 0.4792, 0.478], ["O", 0.421, 0.1546, 0.808], ["Sc", 0.3648, 0.1212, 0.4491], ["Sc", 0.371, 0.7732, 0.3965], ["O", 0.0739, 0.1935, 0.3802], ["Y", 0.9557, 0.6843, 0.6134], ["O", 0.8721, 0.1087, 0.2854], ["Sc", 0.1516, 0.1887, 0.6796], ["Y", 0.799, 0.4651, 0.7505], ["Y", 0.964, 0.3889, 0.6277], ["Sc", 0.8058, 0.1179, 0.7151], ["O", 0.8801, 0.676, 0.7101], ["Y", 0.2919, 0.0911, 0.5827], ["Y", 0.7997, 0.2536, 0.274], ["O", 0.16, 0.9712, 0.4147], ["Y", 0.084, 0.1549, 0.2937], ["O", 0.9107, 0.3398, 0.7286], ["O", 0.4455, 0.0256, 0.6283], ["Y", 0.4507, 0.5122, 0.7724], ["O", 0.3612, 0.6325, 0.7193], ["O", 0.1744, 0.6874, 0.4348], ["Sc", 0.7268, 0.9477, 0.3343], ["Y", 0.1147, 0.5845, 0.3094], ["O", 0.2034, 0.0493, 0.7264], ["O", 0.5774, 0.1855, 0.4545], ["O", 0.3281, 0.8738, 0.719], ["O", 0.605, 0.0338, 0.3113], ["O", 0.615, 0.0693, 0.7579], ["Sc", 0.4717, 0.4195, 0.5067], ["Y", 0.2108, 0.1348, 0.8046], ["Sc", 0.9428, 0.264, 0.4128], ["O", 0.2836, 0.2503, 0.484], ["O", 0.092, 0.6282, 0.7839], ["Sc", 0.4687, 0.319, 0.3053], ["O", 0.9464, 0.1246, 0.4869], ["Sc", 0.2465, 0.6893, 0.8411], ["O", 0.5513, 0.778, 0.3675], ["Sc", 0.0656, 0.5228, 0.4873], ["O", 0.2934, 0.5777, 0.3484], ["Sc", 0.6989, 0.3324, 0.5187], ["O", 0.2904, 0.329, 0.3017], ["O", 0.1651, 0.3866, 0.6602], ["Y", 0.4347, 0.1199, 0.7097], ["O", 0.3778, 0.712, 0.6022], ["Sc", 0.5467, 0.3335, 0.8574], ["O", 0.7374, 0.0997, 0.4043], ["O", 0.3984, 0.2182, 0.3781], ["Y", 0.8092, 0.4749, 0.3839], ["O", 0.1688, 0.773, 0.8912], ["O", 0.6392, 0.9123, 0.6818], ["Y", 0.8831, 0.9614, 0.5569], ["Sc", 0.4539, 0.9585, 0.2585], ["O", 0.9425, 0.3819, 0.3501], ["Sc", 0.1231, 0.2782, 0.5213], ["O", 0.1319, 0.397, 0.4516], ["Y", 0.577, 0.4148, 0.6311], ["O", 0.6642, 0.3181, 0.3263], ["O", 0.4722, 0.7714, 0.2448], ["O", 0.6554, 0.2427, 0.8686], ["O", 0.8743, 0.394, 0.4585], ["Sc", 0.4902, 0.8417, 0.7438], ["Sc", 0.6443, 0.0385, 0.4799], ["Sc", 0.1413, 0.833, 0.4746], ["O", 0.8295, 0.6771, 0.4095], ["O", 0.6959, 0.1652, 0.5449], ["Sc", 0.3664, 0.5495, 0.644], ["O", 0.0124, 0.4273, 0.2414], ["O", 0.0899, 0.6169, 0.6592], ["O", 0.6227, 0.7534, 0.7762], ["O", 0.3595, 0.2405, 0.6541], ["Y", 0.1031, 0.8117, 0.7397], ["O", 0.3902, 0.9695, 0.3943], ["O", 0.1021, 0.1366, 0.5881], ["O", 0.4434, 0.5555, 0.4579], ["O", 0.394, 0.1027, 0.282], ["Sc", 0.0089, 0.0191, 0.4311], ["Sc", 0.8287, 0.6784, 0.4905], ["Sc", 0.2849, 0.8052, 0.6406], ["O", 0.0789, 0.4199, 0.5535], ["O", 0.0838, 0.9042, 0.8194], ["O", 0.2743, 0.817, 0.305], ["Y", 0.755, 0.7918, 0.6927], ["O", 0.9891, 0.8905, 0.4991], ["O", 0.155, 0.8795, 0.6238], ["O", 0.5485, 0.5656, 0.685], ["Y", 0.1427, 0.4708, 0.7448], ["O", 0.48, 0.8464, 0.4677], ["O", 0.0016, 0.6604, 0.5225], ["H", 0.5132, 0.7693, 0.2103], ["H", 0.6248, 0.5361, 0.2302], ["H", 0.0414, 0.444, 0.2039], ["H", 0.6038, 0.1704, 0.1847], ["H", 0.3155, 0.3999, 0.8614], ["H", 0.0967, 0.8541, 0.8503], ["H", 0.0989, 0.7321, 0.9193], ["H", 0.665, 0.7827, 0.8115]]}, "structure_after_r2scan": {"lattice_angstrom": [[11.0, 0.0, 0.0], [-5.5, 9.526, 0.0], [0.0, 0.0, 24.582]], "sites_fractional": [["Mo", 0.1433, 0.5816, 0.0461], ["S", 0.8102, 0.2476, 0.9821], ["S", 0.8094, 0.2484, 0.1095], ["Mo", 0.3083, 0.9136, 0.0457], ["S", 0.9751, 0.5799, 0.9835], ["S", 0.9749, 0.5804, 0.1095], ["Mo", 0.1426, 0.0815, 0.0468], ["S", 0.8097, 0.7492, 0.9826], ["S", 0.8086, 0.7479, 0.1097], ["Mo", 0.3099, 0.4154, 0.0462], ["S", 0.9766, 0.0818, 0.9829], ["S", 0.9759, 0.0821, 0.1101], ["Mo", 0.4766, 0.7487, 0.0467], ["S", 0.1432, 0.4153, 0.9823], ["S", 0.1433, 0.4151, 0.1097], ["Mo", 0.4752, 0.2474, 0.0452], ["S", 0.1423, 0.916, 0.9831], ["S", 0.1425, 0.9141, 0.1099], ["Mo", 0.6422, 0.5818, 0.0457], ["S", 0.3073, 0.2468, 0.9828], ["S", 0.3107, 0.2488, 0.1099], ["Mo", 0.8094, 0.9154, 0.0464], ["S", 0.4757, 0.5826, 0.9824], ["S", 0.4768, 0.5819, 0.11], ["Mo", 0.6435, 0.082, 0.0459], ["S", 0.3107, 0.7474, 0.9826], ["S", 0.3091, 0.7482, 0.11], ["Mo", 0.8083, 0.4132, 0.0456], ["S", 0.4754, 0.0795, 0.9819], ["S", 0.4748, 0.0805, 0.1083], ["Mo", 0.9756, 0.7482, 0.0462], ["S", 0.6419, 0.4149, 0.9813], ["S", 0.6417, 0.414, 0.1088], ["Mo", 0.9761, 0.2487, 0.0462], ["S", 0.6429, 0.9149, 0.9825], ["S", 0.6434, 0.9165, 0.11], ["Sc", 0.637, 0.0559, 0.6127], ["Sc", 0.2593, 0.0011, 0.3388], ["Sc", 0.8989, 0.8053, 0.3338], ["O", 0.2821, 0.5595, 0.8246], ["O", 0.0756, 0.9766, 0.3073], ["O", 0.9494, 0.6525, 0.3257], ["O", 0.8317, 0.1837, 0.6407], ["O", 0.2395, 0.3387, 0.7541], ["O", 0.6443, 0.5031, 0.8041], ["Y", 0.301, 0.4196, 0.395], ["O", 0.6739, 0.9493, 0.5569], ["O", 0.9413, 0.0626, 0.7163], ["O", 0.8011, 0.4788, 0.5979], ["O", 0.3676, 0.3761, 0.857], ["O", 0.853, 0.9313, 0.3869], ["Sc", 0.6353, 0.7004, 0.4159], ["Sc", 0.5779, 0.1581, 0.3766], ["O", 0.5092, 0.3062, 0.5565], ["O", 0.6383, 0.3518, 0.7025], ["O", 0.6262, 0.1534, 0.214], ["O", 0.3038, 0.0023, 0.5141], ["O", 0.4633, 0.5343, 0.5778], ["O", 0.8267, 0.8017, 0.6129], ["O", 0.538, 0.534, 0.3626], ["O", 0.4328, 0.8813, 0.8309], ["Y", 0.5075, 0.7415, 0.5309], ["Sc", 0.506, 0.6496, 0.3031], ["Sc", 0.5413, 0.0931, 0.8342], ["O", 0.7095, 0.7775, 0.4947], ["O", 0.7268, 0.7883, 0.2982], ["O", 0.5464, 0.5132, 0.251], ["O", 0.6716, 0.5027, 0.4808], ["O", 0.4273, 0.1839, 0.8111], ["Sc", 0.3697, 0.144, 0.4522], ["Sc", 0.378, 0.7958, 0.3996], ["O", 0.0801, 0.2164, 0.3836], ["Y", 0.9624, 0.7075, 0.6166], ["O", 0.8777, 0.1287, 0.286], ["Sc", 0.161, 0.2166, 0.6811], ["Y", 0.8087, 0.4925, 0.7516], ["Y", 0.9661, 0.4083, 0.6295], ["Sc", 0.8116, 0.1406, 0.7184], ["O", 0.8868, 0.7023, 0.7119], ["Y", 0.2991, 0.1097, 0.587], ["Y", 0.8033, 0.2729, 0.2776], ["O", 0.1655, 0.9943, 0.4168], ["Y", 0.0895, 0.1762, 0.298], ["O", 0.9159, 0.3628, 0.7302], ["O", 0.4508, 0.0468, 0.6325], ["Y", 0.4565, 0.5392, 0.7735], ["O", 0.3681, 0.6618, 0.7204], ["O", 0.1805, 0.7089, 0.4368], ["Sc", 0.7313, 0.9663, 0.3354], ["Y", 0.1193, 0.6067, 0.3117], ["O", 0.2116, 0.0786, 0.7299], ["O", 0.5824, 0.2062, 0.4582], ["O", 0.3336, 0.8997, 0.7243], ["O", 0.6136, 0.059, 0.3137], ["O", 0.6207, 0.0948, 0.7629], ["Sc", 0.4777, 0.4436, 0.5094], ["Y", 0.2169, 0.1658, 0.807], ["Sc", 0.9483, 0.2872, 0.4155], ["O", 0.2907, 0.2771, 0.4834], ["O", 0.0939, 0.6538, 0.7851], ["Sc", 0.4746, 0.3392, 0.3077], ["O", 0.9511, 0.1475, 0.4897], ["Sc", 0.244, 0.7113, 0.8429], ["O", 0.5567, 0.7983, 0.3694], ["Sc", 0.0708, 0.5453, 0.4902], ["O", 0.3015, 0.5994, 0.3487], ["Sc", 0.7028, 0.354, 0.5214], ["O", 0.2972, 0.3518, 0.3044], ["O", 0.1717, 0.4106, 0.662], ["Y", 0.4421, 0.1455, 0.713], ["O", 0.3847, 0.7371, 0.6044], ["Sc", 0.5517, 0.3631, 0.8592], ["O", 0.7444, 0.1234, 0.4068], ["O", 0.4042, 0.2328, 0.3791], ["Y", 0.8141, 0.4972, 0.3867], ["O", 0.1228, 0.75, 0.8944], ["O", 0.6435, 0.9379, 0.6864], ["Y", 0.8917, 0.9862, 0.5602], ["Sc", 0.4608, 0.9806, 0.2619], ["O", 0.9473, 0.4031, 0.3515], ["Sc", 0.13, 0.3018, 0.5235], ["O", 0.1374, 0.4204, 0.4543], ["Y", 0.5823, 0.4387, 0.6334], ["O", 0.6692, 0.3393, 0.3289], ["O", 0.488, 0.8007, 0.2467], ["O", 0.6528, 0.2663, 0.8756], ["O", 0.8792, 0.4159, 0.4608], ["Sc", 0.496, 0.8685, 0.7489], ["Sc", 0.6567, 0.063, 0.4836], ["Sc", 0.1457, 0.8549, 0.476], ["O", 0.8375, 0.7007, 0.4126], ["O", 0.7035, 0.19, 0.5492], ["Sc", 0.3733, 0.5744, 0.6457], ["O", 0.0103, 0.4525, 0.2418], ["O", 0.0952, 0.636, 0.663], ["O", 0.625, 0.779, 0.78], ["O", 0.3662, 0.2649, 0.657], ["Y", 0.109, 0.8425, 0.7414], ["O", 0.3949, 0.9896, 0.3961], ["O", 0.1116, 0.1605, 0.5907], ["O", 0.4493, 0.5809, 0.4607], ["O", 0.4002, 0.1251, 0.2817], ["Sc", 0.0135, 0.041, 0.434], ["Sc", 0.8349, 0.7011, 0.4938], ["Sc", 0.2919, 0.8253, 0.6462], ["O", 0.0842, 0.4416, 0.5561], ["O", 0.0961, 0.9344, 0.8234], ["O", 0.2817, 0.84, 0.3061], ["Y", 0.7592, 0.8152, 0.6955], ["O", 0.9952, 0.9137, 0.5018], ["O", 0.1613, 0.9014, 0.6314], ["O", 0.5548, 0.5912, 0.6876], ["Y", 0.1474, 0.499, 0.745], ["O", 0.4912, 0.8729, 0.4696], ["O", 0.0087, 0.6844, 0.5255], ["H", 0.5592, 0.8196, 0.2196], ["H", 0.6459, 0.5709, 0.2439], ["H", 0.0421, 0.4646, 0.2047], ["H", 0.5852, 0.2054, 0.1987], ["H", 0.323, 0.4337, 0.8619], ["H", 0.099, 0.8825, 0.8551], ["H", 0.0231, 0.6888, 0.8902], ["H", 0.6691, 0.8101, 0.815]]}, "definitions": "The barrier for holes is the channel's valence edge less the insulator's, and that for electrons is the insulator's conduction edge less the channel's. By our own rule, the glass's valence edge passes over one filled level for every 20 anions, which in oxides usually puts it 0.2 to 0.7 eV under the highest, and with nitrogen can put it further. Its conduction edge passes over up to as many empty levels that are spread over fewer than ten atoms.", "run_times": ["r²SCAN and HSE06 on the channel in our DFT code, 2 runs (3 to 12 atoms): 8 to 30 s each on 16 vCPUs (AMD EPYC, Intel Xeon).", "melt, quench and vibrations of the glass with PET-MAD, 6 runs (100 atoms): 2,386 to 2,491 s each on 4 vCPUs (AMD EPYC).", "r²SCAN relaxation of the glass in our DFT code, 6 runs (100 atoms): 140 to 402 s each on 16 vCPUs (AMD EPYC, Intel Xeon).", "levels of the glass in our DFT code, once with HSE06 and twice with dielectric-dependent PBE0, 6 runs (100 atoms): 221 to 456 s each on 16 vCPUs (AMD EPYC, Intel Xeon).", "melt and quench of the film with PET-MAD, 16 runs (127 atoms): 1,159 to 7,554 s each on 4 vCPUs (AMD EPYC, Intel Xeon).", "relaxation of the sheet on the film with PET-MAD and D3, 16 runs (163 atoms): 347 to 991 s each on 4 vCPUs (AMD EPYC, Intel Xeon).", "r²SCAN+rVV10 relaxation of the stack in our DFT code, 16 runs (163 atoms): 68 to 150 s each on 16 vCPUs (AMD EPYC, Intel Xeon)."]}